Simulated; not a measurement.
{"formula": "CaCo4B", "space_group": "P6/mmm", "property": "altermagnetism and spin splitting", "method": {"name": "r²SCAN", "program": "dft", "known_error": "Its classing of a given order agreed with a second analysis for all 137 antiferromagnets in our tests, so it is as sure as the calculated order and structure."}, "notes": ["The remaining notes are on the crystal's structure and ground state.", "r²SCAN puts the magnetic metals Cr, Fe and Co too low in energy beside many of their compounds, so one that has been made can seem unstable, most of all where that element is among its competing phases.", "r²SCAN can give a metal moments that are too large, or that the real one lacks, and can choose the wrong order."], "structure": {"cell": {"a": 5.096, "c": 6.713}, "sites": [["Ca", "1a", 0, 0, 0], ["Ca", "1b", 0, 0, 0.5], ["Co", "2c", "1/3", "2/3", 0], ["Co", "6i", 0.5, 0, 0.2866], ["B", "2d", "1/3", "2/3", 0.5]], "relaxed_in": "r²SCAN", "starting_structure": "a calculated one from the Alexandria database"}, "values": {"is_altermagnet": false, "largest_spin_moment_within_a_sphere_μB": 2.09, "best_other_order_less_best_altermagnet_meV_per_magnetic_atom": -150}, "ground_state": {"method": "r²SCAN", "program": "dft", "energy_above_hull_meV_per_atom": 118, "magnetic_order": "antiferromagnetic"}, "notes_on_the_results": {"notes": ["In the calculated order, spins are parallel out to 2.55 Å, and opposed in all of the Co2–Co2 pairs at 2.87 Å and in none of the Co1–Co1 pairs at 2.94 Å. An element's sites are numbered as they come in the structure. The real crystal's pattern can be another.", "It isn't an altermagnet, since a translation takes one spin's atoms to the other's, which makes the two spins' bands the same at every k-point. Of the orders that were searched, the best altermagnet lies 150 meV per Co higher. That compares the best order of each sort on the structure and k-points of the search's rougher runs, and so leaves out what each gains by relaxing."]}}